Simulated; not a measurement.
{"formula": "C26H22MnN12", "space_group": "P-1", "property": "orbital make-up of the electronic states", "method": {"name": "r²SCAN+rVV10, with Löwdin's projections of the states", "program": "our DFT code", "known_error": "In our tests on 61 crystals, our DFT code and VASP agreed within 0.05 eV on a centre and 1 point on a share nine times in ten, but another choice of orbitals often changes a share by 10 to 60% of itself, and typically moves a centre by 0.1 eV, or by 0.3 for an early metal's d and 0.7 for a metal's p."}, "notes": ["Our DFT code projects the states on free atoms' orbitals, made orthogonal by Löwdin's method, and our own script averages over energy, so counts and shares are approximate.", "A shell's centre is the mean energy of the middle 80% of its filled states, over all its element's atoms, and its marks are the means around their 10% and 90% points. Its count includes its share of the bonds, so a formally empty shell has one too.", "Energies are from the valence-band top, and states are counted down to −12 eV. A shell may have gaps between its marks, so its centre is a mean and needn't be a level. Weight in a distant band can pull a mark far out, and the centre too.", "The shares of the highest filled and the lowest empty state are means over any states that are degenerate with them. Those within 0.3 eV can differ, since a flatter band nearby can outweigh that state.", "The rest of the states lies in shells that aren't named, such as most elements' outer s, or in no orbital, as between the atoms. Most metals' empty p shells aren't projected on, so their neighbours' counts and shares take in part of that weight.", "The remaining notes are on the crystal's structure and ground state.", "r²SCAN makes azides too stable beside N₂. So an azide can seem stable though the real one would release energy by giving off N₂.", "Without a U, the gap in r²SCAN+rVV10 of a compound with moments on an open d shell can be several times too narrow.", "r²SCAN+rVV10 can choose the wrong magnetic order, or give one to a crystal that really has none."], "caution": "Some of these results are doubtful; see the notes after them.", "values": {"filled_shells": {"Mn 3d": {"electrons_per_atom": 5.2, "centre_eV": -2.0, "lower_mark_eV": -4.7, "upper_mark_eV": -0.1}, "C 2p": {"electrons_per_atom": 2.6, "centre_eV": -6.25, "lower_mark_eV": -9.9, "upper_mark_eV": -2.6}, "N 2p": {"electrons_per_atom": 3.2, "centre_eV": -5.51, "lower_mark_eV": -8.9, "upper_mark_eV": -1.5}, "H 1s": {"electrons_per_atom": 0.6, "centre_eV": -7.2, "lower_mark_eV": -10.1, "upper_mark_eV": -4.7}}, "shares_within_0.3_eV_of_the_valence_band_top_percent": {"Mn 3d": 56, "N 2p": 32, "C 2p": 3, "H 1s": 1, "the rest": 9}, "shares_within_0.3_eV_of_the_conduction_band_bottom_percent": {"C 2p": 65, "N 2p": 22, "H 1s": 4, "Mn 3d": 3, "the rest": 5}, "shares_of_the_highest_filled_state_percent": {"Mn 3d": 50, "N 2p": 41, "C 2p": 1, "the rest": 8}, "shares_of_the_lowest_empty_state_percent": {"C 2p": 62, "N 2p": 21, "Mn 3d": 8, "H 1s": 4, "the rest": 4}, "other_spins_edge_below_the_valence_band_top_eV": 1.39, "other_spins_edge_above_the_conduction_band_bottom_eV": 0.11, "top_and_bottom_have_opposite_spins": true}, "structure": {"cell": {"a": 8.062, "b": 8.506, "c": 10.467, "alpha": 65.87, "beta": 84.05, "gamma": 70.5}, "sites": [["Mn", "1a", 0, 0, 0], ["C", "2i", 0.1121, 0.2085, 0.6149], ["C", "2i", 0.129, 0.0243, 0.6808], ["C", "2i", 0.1259, 0.7571, 0.8205], ["C", "2i", 0.1649, 0.2721, 0.4777], ["C", "2i", 0.1949, 0.9107, 0.6074], ["C", "2i", 0.2308, 0.1571, 0.406], ["C", "2i", 0.2469, 0.9738, 0.47], ["C", "2i", 0.2458, 0.5745, 0.6775], ["C", "2i", 0.2964, 0.6178, 0.1527], ["C", "2i", 0.3605, 0.8475, 0.1765], ["C", "2i", 0.4259, 0.45, 0.7408], ["C", "2i", 0.4576, 0.4931, 0.2137], ["C", "2i", 0.4781, 0.2687, 0.7579], ["N", "2i", 0.0884, 0.9229, 0.8149], ["N", "2i", 0.1173, 0.2168, 0.921], ["N", "2i", 0.1782, 0.2753, 0.9832], ["N", "2i", 0.1897, 0.7414, 0.6997], ["N", "2i", 0.2383, 0.3345, 0.0429], ["N", "2i", 0.248, 0.7933, 0.1317], ["H", "2i", 0.0621, 0.2955, 0.6716], ["H", "2i", 0.1131, 0.64, 0.91], ["H", "2i", 0.1553, 0.4144, 0.4239], ["H", "2i", 0.1498, 0.5029, 0.7227], ["H", "2i", 0.2026, 0.5753, 0.1188], ["H", "2i", 0.2411, 0.6103, 0.5647], ["H", "2i", 0.2668, 0.2128, 0.2978], ["H", "2i", 0.2966, 0.885, 0.4147], ["H", "2i", 0.3195, 0.9901, 0.1587], ["H", "2i", 0.3918, 0.2167, 0.7254], ["H", "2i", 0.4905, 0.3546, 0.2225]], "relaxed_in": "r²SCAN+rVV10", "starting_structure": "a measured one from the Crystallography Open Database"}, "ground_state": {"method": "r²SCAN+rVV10", "program": "our DFT code", "energy_above_hull_meV_per_atom": 232, "magnetic_order": "ferromagnetic", "kind_of_order_is_decided_in_this_method": false}, "notes_on_the_results": {"notes": ["What a shell has below the lowest energy that is counted, as in the 2s bands of N, O and F, is left out, so its count can be short. That limit may run through a band here, so the marks and centres of H 1s may depend on it.", "The remaining notes are on the crystal's structure and ground state.", "Its volume ends 5% smaller than in the measured structure from which it began. The calculation leaves out thermal and zero-point expansion.", "The magnetic order is undecided, since the lowest states are too close to rank with confidence. The spins lie 8.1 Å or more apart and hardly couple, so they would be paramagnetic at all but the lowest temperatures."]}, "run_times": {"this_property": ["Our DFT code, r²SCAN+rVV10 single point with density of states (61 atoms, 48 k-points, 384-point k-mesh for the density of states, spin-polarised): 21 min on 16 vCPUs (AMD EPYC).", "Our DFT code, r²SCAN+rVV10 single point with density of states (61 atoms, 100 k-points, 384-point k-mesh for the density of states, spin-polarised): 7.0 min on 32 vCPUs (AMD EPYC).", "Our DFT code, r²SCAN+rVV10 single point with density of states, with its SCF unconverged (61 atoms, 100 k-points, 384-point k-mesh for the density of states, spin-polarised): 9.5 min on 16 vCPUs (AMD EPYC).", "Together these used 12 vCPU-hours."]}}